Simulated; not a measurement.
{"material": "amorphous SiO₂/largely crystalline HfO₂ with an oxide layer of 75% Mo and 25% La", "family": "dipole layers between amorphous silica and largely crystalline hafnia", "design": {"dopant": "Mo", "codopant": "La", "share": 25}, "added_cations_1e14_per_cm2": {"La": 1.81, "Mo": 5.44}, "method": "Learned potentials made this structure. NEP89 quenched the two films, and PET-MAD relaxed them, and then, with every mass set to 25 u, melted the middle of the stack at 5000 K, held it at 3200 K for 4.5 ps, cooled it to 1400 K in 9 ps and then to 100 K, and relaxed it. r²SCAN at 500 eV (PAW, Γ point, dipole correction) then relaxed it for up to 12 steps, towards 0.12 eV/Å. Atoms tagged 0 stayed where the potentials put them, and those tagged 2 moved as one body. The undoped stacks' and crystalline oxides' values were calculated beforehand in the DFT code, with the same PAW files. A threshold shift is the vacuum step of a blank, which is the same stack with a layer of HfO₂, less this stack's.", "check_against_measurements": "This method missed its check: for six elements, differences between mean shifts were 0.32 V off, where 0.25 was allowed and predicting no change gives 0.44. That supports a large change's direction, and not its size. The other quantities are unchecked. No measured shift was compared for Mo.", "limits": "There is no silicon channel, gate metal or fixed charge, and the layer was put at the interface by hand. The potentials have no explicit long-range electrostatics. PET-MAD's energies favour large dipoles more than r²SCAN's do, so it probably exaggerates differences between layers. The slab's free faces can set its gap. The melt's height is fixed by an assumed volume for each oxide, which the added thickness mostly repeats.", "note": "This is one small glass. Its step scatters from glass to glass by 0.6 to 1.2 V, depending on the layer, so only the mean of many is a prediction. A state's shares are as the DFT code divides it among the atoms, and another division would give other shares.", "zero_of_the_shifts": "The blank only adds HfO₂ to HfO₂, which should shift nothing, yet its vacuum step lies 0.26 ± 0.05 V from that of the stack with no layer, for an unknown cause. So the zero of these shifts is unsure by about that much, and those from the blank were mostly more negative than the measured ones.", "threshold_shift_of_all_cells_V": {"mean": -0.326, "standard_error": 0.084, "cells": 125, "mean_from_the_stack_with_no_layer": -0.053}, "left_out_of_the_mean_because": "the gap was under 0.2 eV", "r2SCAN": {"vacuum_step_hafnia_less_silica_eV": 2.368, "slab_gap_eV": 0.018, "highest_filled_state_shares": {"O": 0.96, "Si": 0.0, "Hf": 0.04, "Mo": 0.0, "La": 0.0}, "lowest_empty_state_shares": {"O": 0.36, "Si": 0.03, "Hf": 0.0, "Mo": 0.61, "La": 0.0}, "threshold_shift_V": -3.663, "largest_force_left_eV_per_angstrom": 0.087, "dopants": {"La": {"effective_coordination_number": 5.89, "oxygen_bond_angstrom": 2.435, "share_of_its_oxygens_on_Si": 0.0, "share_of_its_oxygens_on_Hf": 0.67}, "Mo": {"effective_coordination_number": 4.08, "oxygen_bond_angstrom": 1.807, "share_of_its_oxygens_on_Si": 0.19, "share_of_its_oxygens_on_Hf": 0.54}}, "Si_O_Si_bridges": 44, "oxygens_on_one_Si": 7, "O_O_bonds": 0}, "structure_from_the_learned_potentials": {"cell_angstrom": [10.5, 10.5, 31.0], "elements": "O O Si O O O O Si O O O Si O O O Si O Si Si O O O O O O O Si O Si Si O O O Si O O Si O Si O Si O O O O Si O O Si O Si O O O O Si O O Si O O Si Si O O Si Si O Si Si O O O O Hf O O O O O O O O O Hf Hf O Hf Hf O O Hf O Hf O O O Hf O Hf Hf O O O O O O Hf Hf O O O Hf Hf O O Hf O Hf O O Hf O O O Hf O O O O Hf Hf O Hf O O O Hf O O O O Hf Hf O Mo O O O O O Mo O O La O O Mo O O O O O La Mo Mo O O Mo O O O O", "tags": "10001001100001100100101100100110101011111001100111110011100001001111001122121112221222121112211211212121222122111212121122221221111222112111212111111111111111111111111111111", "positions_angstrom": [[6.233, 8.703, 10.216], [10.329, 9.98, 5.719], [3.38, 1.358, 6.422], [6.757, 5.049, 8.616], [1.742, 1.126, 16.918], [6.169, 8.656, 5.918], [4.841, 9.188, 8.101], [1.36, 2.049, 15.706], [2.215, 1.959, 12.649], [3.032, 5.545, 5.494], [8.821, 7.913, 5.795], [7.364, 7.682, 6.462], [7.902, 3.769, 6.647], [8.037, 7.222, 10.793], [3.301, 1.517, 10.498], [0.332, 0.782, 6.537], [10.494, 8.426, 7.827], [4.303, 2.025, 9.355], [10.331, 9.633, 8.916], [9.469, 2.91, 8.643], [9.478, 5.43, 10.037], [4.723, 3.605, 9.243], [4.816, 6.428, 9.638], [5.495, 0.835, 9.588], [10.488, 4.592, 6.939], [1.016, 7.548, 5.528], [10.094, 3.925, 9.797], [3.54, 8.05, 6.156], [9.413, 3.357, 7.082], [4.811, 7.587, 10.773], [9.259, 5.245, 12.564], [0.295, 0.471, 8.14], [10.129, 3.143, 11.176], [10.304, 8.426, 6.197], [2.647, 2.762, 14.915], [1.853, 0.997, 6.101], [9.648, 0.94, 13.782], [4.62, 7.579, 15.098], [2.454, 3.398, 13.451], [10.225, 5.03, 18.343], [10.009, 3.76, 12.683], [9.912, 2.078, 6.215], [6.963, 6.157, 6.158], [5.816, 4.738, 11.327], [1.089, 4.398, 9.392], [3.625, 4.202, 6.26], [1.872, 6.428, 7.659], [8.759, 9.585, 19.064], [7.762, 8.252, 9.584], [3.98, 9.022, 10.539], [5.561, 4.924, 9.729], [0.689, 9.525, 10.263], [3.558, 1.579, 8.029], [3.666, 2.724, 5.57], [3.664, 4.355, 12.894], [5.099, 9.781, 9.538], [5.311, 6.066, 17.264], [4.324, 0.111, 5.955], [2.386, 6.914, 6.175], [5.187, 4.408, 6.627], [7.48, 7.823, 8.061], [0.365, 9.194, 11.837], [4.714, 9.126, 6.5], [2.556, 3.998, 7.483], [9.968, 10.359, 12.532], [9.333, 6.374, 11.376], [5.022, 5.293, 12.699], [1.001, 4.105, 13.249], [6.7, 4.818, 7.004], [1.29, 4.928, 7.895], [10.327, 7.625, 11.844], [8.77, 9.509, 9.495], [6.333, 5.692, 25.442], [1.083, 8.446, 23.682], [4.621, 10.048, 21.027], [1.075, 5.718, 23.49], [6.308, 3.819, 17.392], [4.139, 2.273, 17.724], [0.296, 6.14, 15.88], [4.587, 8.448, 23.67], [4.586, 0.473, 23.485], [6.333, 0.442, 25.438], [3.7, 8.194, 17.777], [2.831, 5.693, 25.436], [9.836, 9.566, 23.979], [8.081, 1.729, 25.074], [0.574, 3.408, 16.18], [8.082, 6.978, 25.072], [2.307, 1.717, 18.754], [8.82, 2.78, 17.455], [6.7, 1.711, 18.805], [4.583, 1.731, 25.068], [4.582, 3.196, 23.679], [8.764, 1.059, 18.771], [0.21, 1.171, 19.278], [9.833, 8.131, 25.506], [1.431, 6.901, 18.114], [8.184, 9.404, 21.019], [6.331, 8.133, 25.494], [6.628, 2.524, 20.668], [4.583, 6.983, 25.063], [5.863, 9.425, 19.237], [6.331, 2.883, 25.503], [6.444, 4.302, 21.858], [1.079, 3.194, 23.679], [9.83, 5.689, 25.442], [8.089, 8.443, 23.681], [7.983, 5.618, 21.054], [9.828, 4.313, 23.972], [9.83, 2.881, 25.499], [3.92, 8.138, 20.267], [2.788, 5.104, 16.612], [1.112, 0.209, 21.265], [2.829, 4.314, 23.972], [2.954, 4.477, 21.871], [2.836, 8.132, 25.493], [5.291, 0.587, 17.994], [9.836, 0.44, 25.451], [4.218, 4.33, 18.023], [4.672, 10.286, 16.16], [2.83, 2.882, 25.499], [2.836, 9.565, 23.968], [8.088, 0.467, 23.494], [4.584, 5.718, 23.486], [9.926, 9.766, 21.863], [1.081, 1.729, 25.071], [2.837, 0.441, 25.436], [8.04, 3.865, 19.727], [5.163, 1.41, 21.12], [6.362, 9.422, 21.855], [6.412, 6.555, 15.659], [6.333, 4.314, 23.973], [8.079, 3.19, 23.679], [1.08, 6.98, 25.07], [1.961, 1.935, 20.834], [8.178, 1.077, 20.687], [8.08, 5.717, 23.49], [5.525, 7.385, 18.918], [7.29, 0.18, 16.965], [2.776, 9.82, 21.86], [1.078, 0.471, 23.49], [7.605, 6.033, 18.883], [6.339, 9.566, 23.968], [4.649, 5.226, 21.209], [2.171, 8.984, 15.386], [7.919, 4.286, 17.81], [7.236, 8.215, 14.591], [4.406, 0.238, 12.882], [8.406, 0.257, 14.529], [0.482, 1.144, 14.665], [2.225, 3.74, 18.677], [7.888, 9.404, 15.817], [3.859, 5.935, 19.367], [4.653, 6.885, 12.184], [9.37, 7.434, 18.264], [8.081, 5.502, 16.397], [5.102, 3.816, 19.821], [2.261, 7.644, 19.555], [1.874, 9.48, 12.44], [9.482, 8.963, 16.284], [6.06, 6.665, 20.767], [1.521, 6.663, 20.758], [7.018, 8.053, 17.059], [1.026, 4.199, 20.767], [3.704, 8.757, 16.065], [1.015, 5.058, 16.969], [5.918, 5.382, 13.99], [9.261, 2.508, 13.392], [2.991, 0.437, 12.032], [3.655, 0.258, 19.22], [1.328, 9.16, 19.722], [8.753, 7.462, 20.708], [9.561, 4.585, 21.791]]}, "structure_after_r2SCAN": {"cell_angstrom": [10.5, 10.5, 31.0], "elements": "O O Si O O O O Si O O O Si O O O Si O Si Si O O O O O O O Si O Si Si O O O Si O O Si O Si O Si O O O O Si O O Si O Si O O O O Si O O Si O O Si Si O O Si Si O Si Si O O O O Hf O O O O O O O O O Hf Hf O Hf Hf O O Hf O Hf O O O Hf O Hf Hf O O O O O O Hf Hf O O O Hf Hf O O Hf O Hf O O Hf O O O Hf O O O O Hf Hf O Hf O O O Hf O O O O Hf Hf O Mo O O O O O Mo O O La O O Mo O O O O O La Mo Mo O O Mo O O O O", "tags": "10001001100001100100101100100110101011111001100111110011100001001111001122121112221222121112211211212121222122111212121122221221111222112111212111111111111111111111111111111", "positions_angstrom": [[6.232, 8.734, 10.196], [10.329, 9.98, 5.719], [3.38, 1.358, 6.422], [6.757, 5.049, 8.616], [1.63, 1.204, 16.89], [6.169, 8.656, 5.918], [4.841, 9.188, 8.101], [1.285, 2.153, 15.69], [2.267, 2.142, 12.571], [3.032, 5.545, 5.494], [8.821, 7.913, 5.795], [7.364, 7.682, 6.462], [7.902, 3.769, 6.647], [8.032, 7.241, 10.766], [3.262, 1.456, 10.473], [0.332, 0.782, 6.537], [10.494, 8.426, 7.827], [4.278, 2.02, 9.385], [10.331, 9.633, 8.916], [9.469, 2.91, 8.643], [9.514, 5.478, 10.019], [4.723, 3.605, 9.243], [4.816, 6.428, 9.61], [5.494, 0.847, 9.571], [10.488, 4.592, 6.939], [1.016, 7.548, 5.528], [10.083, 3.948, 9.809], [3.54, 8.05, 6.156], [9.413, 3.357, 7.082], [4.803, 7.587, 10.749], [9.214, 5.286, 12.535], [0.295, 0.471, 8.14], [10.102, 3.182, 11.183], [10.304, 8.426, 6.197], [2.592, 2.86, 14.914], [1.853, 0.997, 6.101], [9.612, 1.0, 13.772], [4.543, 7.67, 15.066], [2.428, 3.52, 13.467], [10.075, 5.112, 18.314], [9.978, 3.812, 12.698], [9.912, 2.078, 6.215], [6.963, 6.157, 6.158], [5.808, 4.76, 11.332], [1.086, 4.383, 9.376], [3.625, 4.202, 6.26], [1.872, 6.428, 7.659], [8.581, 9.679, 19.064], [7.753, 8.285, 9.583], [3.963, 8.99, 10.494], [5.555, 4.926, 9.745], [0.683, 9.512, 10.25], [3.558, 1.579, 8.029], [3.666, 2.724, 5.57], [3.64, 4.474, 12.911], [5.072, 9.798, 9.548], [5.205, 6.186, 17.25], [4.324, 0.111, 5.955], [2.386, 6.914, 6.175], [5.187, 4.408, 6.627], [7.48, 7.823, 8.061], [0.354, 9.254, 11.851], [4.714, 9.126, 6.5], [2.556, 3.998, 7.483], [9.954, 10.444, 12.478], [9.333, 6.418, 11.375], [5.03, 5.344, 12.726], [0.969, 4.209, 13.216], [6.7, 4.818, 7.004], [1.29, 4.928, 7.895], [10.307, 7.679, 11.83], [8.757, 9.541, 9.443], [6.123, 5.744, 25.417], [0.873, 8.498, 23.656], [4.428, 10.164, 21.02], [0.865, 5.77, 23.465], [6.196, 3.937, 17.378], [4.01, 2.37, 17.684], [0.191, 6.205, 15.828], [4.377, 8.5, 23.644], [4.376, 0.525, 23.46], [6.124, 0.494, 25.412], [3.554, 8.255, 17.754], [2.621, 5.745, 25.411], [9.626, 9.618, 23.954], [7.872, 1.781, 25.049], [0.464, 3.493, 16.126], [7.872, 7.03, 25.046], [2.164, 1.813, 18.74], [8.688, 2.882, 17.46], [6.559, 1.796, 18.773], [4.373, 1.783, 25.043], [4.372, 3.248, 23.654], [8.625, 1.14, 18.73], [0.076, 1.218, 19.205], [9.623, 8.183, 25.481], [1.305, 6.921, 18.118], [7.983, 9.53, 21.008], [6.121, 8.185, 25.468], [6.478, 2.624, 20.631], [4.373, 7.035, 25.038], [5.724, 9.512, 19.209], [6.121, 2.935, 25.478], [6.253, 4.376, 21.844], [0.869, 3.246, 23.653], [9.62, 5.741, 25.417], [7.879, 8.495, 23.656], [7.793, 5.737, 21.067], [9.618, 4.365, 23.946], [9.62, 2.933, 25.474], [3.784, 8.223, 20.262], [2.667, 5.182, 16.584], [0.919, 0.246, 21.209], [2.62, 4.366, 23.946], [2.768, 4.519, 21.848], [2.626, 8.184, 25.468], [5.158, 0.686, 17.962], [9.626, 0.492, 25.426], [4.094, 4.424, 17.997], [4.527, 10.354, 16.138], [2.62, 2.934, 25.474], [2.626, 9.617, 23.943], [7.879, 0.519, 23.468], [4.374, 5.77, 23.461], [9.737, 9.842, 21.846], [0.871, 1.781, 25.046], [2.628, 0.493, 25.41], [7.871, 4.01, 19.71], [5.046, 1.507, 21.137], [6.157, 9.504, 21.839], [6.349, 6.665, 15.675], [6.123, 4.366, 23.948], [7.87, 3.242, 23.654], [0.87, 7.032, 25.045], [1.773, 1.984, 20.804], [8.056, 1.208, 20.652], [7.87, 5.769, 23.465], [5.395, 7.478, 18.927], [7.174, 0.282, 16.902], [2.582, 9.886, 21.84], [0.868, 0.523, 23.465], [7.465, 6.182, 18.87], [6.13, 9.618, 23.943], [4.454, 5.291, 21.19], [2.068, 9.029, 15.328], [7.809, 4.402, 17.812], [7.225, 8.266, 14.573], [4.483, 0.36, 12.827], [8.388, 0.303, 14.5], [0.489, 1.237, 14.575], [2.069, 3.824, 18.648], [7.817, 9.465, 15.834], [3.706, 6.026, 19.343], [4.674, 6.919, 12.165], [9.286, 7.56, 18.327], [7.986, 5.623, 16.393], [4.942, 3.901, 19.793], [2.143, 7.69, 19.553], [1.87, 9.522, 12.431], [9.414, 9.07, 16.344], [5.879, 6.733, 20.777], [1.417, 6.727, 20.776], [6.922, 8.182, 17.038], [0.827, 4.252, 20.755], [3.588, 8.812, 16.045], [0.892, 5.154, 16.953], [5.941, 5.442, 13.991], [9.208, 2.572, 13.381], [2.979, 0.516, 12.134], [3.529, 0.37, 19.212], [1.159, 9.19, 19.681], [8.559, 7.581, 20.739], [9.364, 4.659, 21.783]]}, "run_times": ["melt and quench of 2 cells with the learned potential PET-MAD, 64 runs (173 atoms): 2,351 to 5,609 s each on 4 vCPUs (AMD EPYC, Intel Xeon).", "r²SCAN relaxation, 127 runs (173 atoms): 161 to 933 s each on 16 vCPUs (AMD EPYC, Intel Xeon).", "HSE06 single point, 4 runs (173 atoms): 524 to 1,061 s each on 16 vCPUs (AMD EPYC, Intel Xeon)."]}